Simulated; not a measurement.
{"formula": "BaMo2TeO9", "space_group": "P2_1", "property": "large polarons", "method": {"name": "r²SCAN, by Fröhlich's model and Feynman's solution of it, from the band masses, the Born charges and the vibrations at Γ", "program": "dft", "known_error": "In our tests on six simple semiconductors and halides, the electrons' coupling lay within 20% of the value that follows from measurements in five (listed by Devreese, arXiv:cond-mat/0004497) and was half of it in CuCl (whose measured phonon we took from memory), and holes, edges of d or f bands and compounds of Pb, Bi or Po weren't tested."}, "notes": ["Spin–orbit coupling is left out. Where an edge is made of the levels of Te, other than s levels, it can change that carrier's mass severalfold, and the other values change with the mass.", "Masses are in electron masses, at the polar phonons' energy from each band edge, and α is the Fröhlich coupling. The model leaves out short-range forces, which can trap a carrier whatever its α.", "Here k is in the reciprocal vectors of the cell that is given.", "The remaining notes are on the crystal's structure and ground state.", "In a wide-gap oxide of Ti, V, Nb, Ta, Mo or W, the gap in r²SCAN is typically 0 to 15% below the measured edge of absorption, by our tests."], "values": {"electron_frohlich_coupling": null, "electron_polaron_binding_meV": null, "electron_polaron_mass_m_e": null, "hole_frohlich_coupling": 7.57, "hole_polaron_binding_meV": null, "hole_polaron_mass_m_e": null, "mean_longitudinal_polar_phonon_meV": 47}, "structure": {"cell": {"a": 5.566, "b": 7.488, "c": 8.852, "beta": 90.74}, "sites": [["Ba", "2a", 0.2221, 0, 0.4333], ["Mo", "2a", 0.2759, 0.5273, 0.2719], ["Mo", "2a", 0.2893, 0.7065, 0.8254], ["Te", "2a", 0.1168, 0.2682, 0.9227], ["O", "2a", 0.0029, 0.1492, 0.6947], ["O", "2a", 0.0393, 0.4864, 0.8312], ["O", "2a", 0.0484, 0.3492, 0.1289], ["O", "2a", 0.2103, 0.6868, 0.0578], ["O", "2a", 0.211, 0.7237, 0.6343], ["O", "2a", 0.2737, 0.3727, 0.4183], ["O", "2a", 0.4716, 0.9081, 0.8566], ["O", "2a", 0.4844, 0.0495, 0.171], ["O", "2a", 0.4823, 0.6845, 0.3363]], "relaxed_in": "r²SCAN", "starting_structure": "a measured one from the Crystallography Open Database"}, "ground_state": {"method": "r²SCAN", "program": "dft", "energy_above_hull_meV_per_atom": 4, "magnetic_order": "none"}, "notes_on_the_results": {"notes": ["ε∞ is 4.34 and ε₀ is 20.8, and 1/ε∞ − 1/ε₀, as a mean over directions, is 0.181. The longitudinal polar modes that screen most lie between 15 and 112 meV. One mean stands for them only roughly.", "Electrons, at a point near k = (0.05, 0, 0.2): the conductivity mass is 8.3, and α uses ⟨√m⟩² = 9.0. Summed over the polar modes, α is 9.85, and with a mean phonon of 47 meV the length √(ħ/2mω) is 3.0 Å. The polaron is bound by 624 meV, and its mass is 1200. With the band's anisotropy, the coupling adds to the polaron's mass, to first order, as α = 12.05 would in a round band. By direction and band, the masses run from about 3.1 to 26 or more, so one mass stands for them only roughly. The polaron's binding and mass are unsure, since so strongly coupled a carrier may well trap itself and hop, which a large polaron's model doesn't describe. None of these numbers for the electrons counts as a value, since in r²SCAN another valley at a point near k = (0.48, 0.47, 0.47), or a flat stretch of the band, lies within 0.05 eV of their edge, and the model leaves that out.", "Holes, at a point near k = (0.27, 0, −0.06): the conductivity mass is 6.2, and α uses ⟨√m⟩² = 5.2. Summed over the polar modes, α is 7.57, and with a mean phonon of 47 meV the length √(ħ/2mω) is 3.9 Å. The polaron is bound by 422 meV, and its mass is 180. With the band's anisotropy, the coupling adds to the polaron's mass, to first order, as α = 8.63 would in a round band. By direction and band, the masses run from about 3.2 to 17 or more, so one mass stands for them only roughly. The polaron's binding and mass count as no value, since so strongly coupled a carrier may well trap itself and hop, which a large polaron's model doesn't describe.", "Each band within 0.12 eV of an edge is calculated out to 0.4 Å⁻¹ from it, and interpolated smoothly between the calculated directions. The conductivity mass is from the carriers' mean squared speed in those bands, by Boltzmann's weights. Their kT is set to two fifths of the phonons' energy, so that a parabolic band's current would be carried at that energy.", "For the coupling and the range of masses, a band is taken as a parabola in each direction, which understates α and the polaron's mass where it flattens further out. Where it doesn't reach the phonons' energy, the parabola is fitted where it comes nearest to that, and is rough. In the coupling, a split-off band counts by its Boltzmann factor at 300 K, or is left out if it's over 0.04 eV away and flat in some direction. A polaron's mass is the conductivity mass times the factor that Feynman's whole solution gives for the ellipsoid that best fits its band."]}, "run_times": {"this_property": ["r²SCAN DFPT Γ-point phonons, permittivity and Born charges with their ground state (26 atoms, 24 k-points, further k-points of its own for the field's response): 2.4 min on 16 vCPUs (Intel Xeon).", "r²SCAN DFPT Γ-point phonons with their ground state (26 atoms, 96 k-points): 7.7 min on 16 vCPUs (Intel Xeon).", "r²SCAN single point with band energies, 4 runs (26 atoms, 24 k-points): from 14 s (bands at 24 k-points) to 2.1 min (bands at 197 k-points) on 16 vCPUs (Intel Xeon), summing to 4.4 min.", "r²SCAN single point with band energies, 3 runs (26 atoms, 24 k-points): from 34 s (bands at 1 k-point) to 50 s (bands at 6 k-points) on 4 vCPUs (Intel Xeon), summing to 2.1 min.", "Together these used 4.0 vCPU-hours."]}}